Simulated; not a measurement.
{"material": "amorphous Hf₀.₆Ti₀.₄O₂ on Si", "family": "amorphous insulators on silicon, germanium and other cubic channels", "design": {"channel": "Si", "host": "Hf", "guest": "Ti", "share": 0.4, "nitrogen": 0}, "what": "one cell of amorphous Hf₀.₆Ti₀.₄O₂", "formula": "Hf21Ti14O70", "method": "Quenched from the melt with the learned potential PET-MAD, which also gave the vibrations, and relaxed with its cell in r²SCAN (our DFT code). The gap with vibrations is from one snapshot, so its difference from the gap at rest is noisy. A gap is at Γ. It passes over one filled level for every 20 anions, and up to as many empty ones that are spread over fewer than ten atoms. The optical permittivity is from r²SCAN in VASP.", "check_against_measurements": {"summary": "This method failed its check, against internal photoemission from one group on 12 channels and photoemission from seven groups on silicon. Between channels, a change in the insulator's conduction edge over the channel's valence edge was 0.68 eV off (root mean square), where 0.5 was allowed and predicting no change gives 0.70. A change of insulator was 0.69 eV off for electrons, against 0.64, and 0.87 for holes, against 0.92. Without silica, both were about twice as far off as predicting no change. Against internal photoemission, the conduction edges of insulators other than silica lay 0.5 eV too low on silicon, on average, and 0.5 eV too high on germanium. Barriers for holes were 0.7 eV too high on average, and Al₂O₃'s and HfO₂'s on silicon 0.9 to 2.3 eV too high. Nine of the alloy channels weren't compared, SiGe among them. The channel's gap, which the barrier for electrons subtracts, is unchecked, as are the density, the permittivity and the bonds.", "properties": {}}, "caveats": ["By our own rule, a cell is partly crystallised if its cations' strongest Bragg peak is over half a perfect crystal's. Glassy ones have 0.15 to 0.4 of it, and some lie between.", "The hybrid's gaps of these glasses can miss those of real films by about 2 eV either way. Silica's is 9.9 eV against a measured 8.9 (Afanas'ev and Stesmans, 2000)."], "quench_ps": 13.8, "partly_crystallised": false, "density_g_cm3": 6.506, "optical_permittivity_zz": 4.265, "gap_ev": {"r2scan": 3.719, "hse06": 4.971, "dielectric_dependent_pbe0": 5.589, "dielectric_dependent_pbe0_with_vibrations": 5.538}, "cations": {"Hf": {"anions_around": 6.143, "median_bond_angstrom": 2.098}, "Ti": {"anions_around": 5.5, "median_bond_angstrom": 1.933}}, "largest_force_left_ev_angstrom": 0.04, "structure_from_learned_potential": {"lattice_angstrom": [[11.187, 0.0, 0.0], [0.0, 11.187, 0.0], [0.0, 0.0, 11.187]], "sites_fractional": [["Hf", 0.61, 0.1287, 0.8173], ["O", 0.5416, 0.1044, 0.4287], ["Hf", 0.8935, 0.5055, 0.9958], ["Ti", 0.5951, 0.9768, 0.0751], ["Hf", 0.2062, 0.6055, 0.4955], ["O", 0.9997, 0.3072, 0.3019], ["O", 0.9003, 0.951, 0.6388], ["Ti", 0.2834, 0.9205, 0.5231], ["Ti", 0.7681, 0.8473, 0.7245], ["O", 0.0732, 0.0017, 0.7862], ["Ti", 0.2833, 0.6948, 0.799], ["O", 0.9134, 0.7208, 0.6915], ["O", 0.6184, 0.9413, 0.7474], ["O", 0.5415, 0.522, 0.7868], ["O", 0.7743, 0.2493, 0.488], ["O", 0.2241, 0.0772, 0.9407], ["O", 0.8593, 0.4521, 0.3938], ["Hf", 0.3847, 0.7777, 0.0616], ["O", 0.2673, 0.4598, 0.5963], ["O", 0.8099, 0.7874, 0.2186], ["O", 0.8858, 0.5211, 0.1829], ["Hf", 0.2693, 0.3326, 0.4148], ["O", 0.5952, 0.0691, 0.219], ["Hf", 0.9441, 0.3116, 0.4868], ["Hf", 0.2469, 0.0767, 0.7673], ["O", 0.8336, 0.8913, 0.8567], ["Ti", 0.4611, 0.882, 0.723], ["O", 0.3292, 0.6992, 0.2216], ["O", 0.3104, 0.5295, 0.8102], ["O", 0.9941, 0.452, 0.6151], ["O", 0.7174, 0.5372, 0.0034], ["O", 0.9037, 0.7875, 0.4306], ["O", 0.2259, 0.2026, 0.3008], ["O", 0.7634, 0.0101, 0.0609], ["Hf", 0.7217, 0.812, 0.3883], ["O", 0.7688, 0.1289, 0.7369], ["O", 0.9131, 0.6908, 0.9927], ["Ti", 0.4795, 0.9801, 0.3121], ["Hf", 0.4473, 0.1357, 0.5786], ["O", 0.0558, 0.1279, 0.1234], ["O", 0.0516, 0.5953, 0.4289], ["O", 0.1321, 0.7718, 0.8556], ["Hf", 0.9569, 0.9584, 0.4552], ["Hf", 0.5993, 0.6361, 0.6441], ["O", 0.5287, 0.0531, 0.9599], ["Hf", 0.5981, 0.6297, 0.9342], ["O", 0.7457, 0.5298, 0.5944], ["O", 0.1099, 0.9056, 0.5466], ["Hf", 0.8214, 0.8361, 0.0468], ["O", 0.6812, 0.7814, 0.567], ["O", 0.2583, 0.7654, 0.4389], ["O", 0.2771, 0.8957, 0.709], ["O", 0.0619, 0.7206, 0.2198], ["Ti", 0.3923, 0.5431, 0.2117], ["Ti", 0.8563, 0.3598, 0.2327], ["O", 0.7247, 0.6301, 0.3663], ["O", 0.6866, 0.7078, 0.7893], ["O", 0.287, 0.2551, 0.7256], ["O", 0.4356, 0.7203, 0.6709], ["O", 0.26, 0.6582, 0.9785], ["Ti", 0.0716, 0.0425, 0.9878], ["O", 0.3125, 0.4434, 0.0974], ["O", 0.4789, 0.6208, 0.0696], ["O", 0.8225, 0.181, 0.2106], ["Ti", 0.2231, 0.4848, 0.968], ["Hf", 0.09, 0.7302, 0.0312], ["O", 0.2805, 0.4988, 0.3517], ["O", 0.9829, 0.1348, 0.4341], ["O", 0.5255, 0.4961, 0.5492], ["O", 0.4305, 0.0587, 0.754], ["O", 0.4147, 0.7947, 0.8778], ["Hf", 0.1352, 0.3553, 0.6982], ["O", 0.5526, 0.8486, 0.3488], ["Hf", 0.4298, 0.4105, 0.6801], ["Hf", 0.1958, 0.8318, 0.274], ["O", 0.0782, 0.5421, 0.0261], ["Hf", 0.9186, 0.6368, 0.3186], ["O", 0.4125, 0.2968, 0.5105], ["Hf", 0.7069, 0.1538, 0.3503], ["O", 0.8792, 0.4901, 0.8189], ["O", 0.8835, 0.3342, 0.0619], ["O", 0.0748, 0.9682, 0.3102], ["Ti", 0.9225, 0.0959, 0.7486], ["O", 0.7794, 0.9906, 0.3989], ["O", 0.1294, 0.3049, 0.5101], ["Ti", 0.077, 0.1476, 0.2837], ["O", 0.4502, 0.9192, 0.1502], ["O", 0.0005, 0.9, 0.0332], ["O", 0.4476, 0.9355, 0.5607], ["O", 0.6927, 0.3401, 0.2876], ["O", 0.9379, 0.1284, 0.9192], ["O", 0.6354, 0.8104, 0.019], ["O", 0.1381, 0.3792, 0.8733], ["Hf", 0.664, 0.471, 0.4112], ["O", 0.0037, 0.2212, 0.6823], ["O", 0.1755, 0.6831, 0.66], ["Hf", 0.0577, 0.8322, 0.7035], ["O", 0.2733, 0.085, 0.5642], ["O", 0.5187, 0.5018, 0.2973], ["O", 0.22, 0.8575, 0.0969], ["Ti", 0.8211, 0.1758, 0.037], ["O", 0.317, 0.9631, 0.3553], ["O", 0.6964, 0.2176, 0.9508], ["Ti", 0.8835, 0.5559, 0.6776], ["O", 0.5338, 0.2542, 0.7046]]}, "structure_after_r2scan": {"lattice_angstrom": [[11.329, -0.358, -0.042], [-0.358, 11.179, -0.068], [-0.042, -0.068, 11.174]], "sites_fractional": [["Hf", 0.6137, 0.123, 0.8162], ["O", 0.5535, 0.0989, 0.4284], ["Hf", 0.8609, 0.5091, 0.0028], ["Ti", 0.5978, 0.9717, 0.0715], ["Hf", 0.2218, 0.609, 0.5024], ["O", 0.0057, 0.3115, 0.3072], ["O", 0.9112, 0.9496, 0.6309], ["Ti", 0.2791, 0.929, 0.5222], ["Ti", 0.7532, 0.8848, 0.7158], ["O", 0.078, 0.0124, 0.783], ["Ti", 0.2463, 0.6909, 0.8152], ["O", 0.9327, 0.7028, 0.6782], ["O", 0.5984, 0.9328, 0.7616], ["O", 0.5203, 0.5294, 0.7802], ["O", 0.7999, 0.2287, 0.4932], ["O", 0.229, 0.0793, 0.9435], ["O", 0.866, 0.4479, 0.4046], ["Hf", 0.3714, 0.7715, 0.0605], ["O", 0.2943, 0.4703, 0.6038], ["O", 0.7774, 0.8215, 0.1969], ["O", 0.8745, 0.5212, 0.1937], ["Hf", 0.2772, 0.3371, 0.4234], ["O", 0.6098, 0.0511, 0.2226], ["Hf", 0.959, 0.3107, 0.4958], ["Hf", 0.258, 0.088, 0.7704], ["O", 0.8537, 0.8797, 0.8387], ["Ti", 0.4441, 0.872, 0.719], ["O", 0.3244, 0.6982, 0.223], ["O", 0.2286, 0.5216, 0.816], ["O", 0.0024, 0.4468, 0.6331], ["O", 0.6902, 0.5383, 0.0007], ["O", 0.9085, 0.7879, 0.4085], ["O", 0.2284, 0.2121, 0.3039], ["O", 0.7617, 0.0176, 0.0403], ["Hf", 0.7289, 0.8141, 0.3652], ["O", 0.7657, 0.0743, 0.7345], ["O", 0.8986, 0.6916, 0.007], ["Ti", 0.4881, 0.967, 0.3142], ["Hf", 0.4585, 0.1326, 0.5742], ["O", 0.0544, 0.1363, 0.1201], ["O", 0.0665, 0.5851, 0.4383], ["O", 0.1159, 0.7738, 0.8611], ["Hf", 0.9656, 0.9596, 0.4505], ["Hf", 0.6146, 0.6486, 0.6365], ["O", 0.5346, 0.0609, 0.9662], ["Hf", 0.5843, 0.6368, 0.9267], ["O", 0.7478, 0.5347, 0.5933], ["O", 0.1105, 0.9022, 0.5432], ["Hf", 0.819, 0.8468, 0.026], ["O", 0.7031, 0.7968, 0.5689], ["O", 0.2581, 0.7701, 0.4392], ["O", 0.2721, 0.9016, 0.7093], ["O", 0.0589, 0.7156, 0.2253], ["Ti", 0.3854, 0.545, 0.2104], ["Ti", 0.8612, 0.3561, 0.2429], ["O", 0.7342, 0.6311, 0.3632], ["O", 0.6826, 0.716, 0.7876], ["O", 0.299, 0.2698, 0.733], ["O", 0.4551, 0.7291, 0.6477], ["O", 0.2365, 0.6533, 0.9898], ["Ti", 0.0746, 0.0501, 0.9854], ["O", 0.2898, 0.4478, 0.1084], ["O", 0.4653, 0.6233, 0.0638], ["O", 0.8251, 0.1815, 0.2088], ["Ti", 0.1856, 0.4687, 0.9807], ["Hf", 0.0753, 0.728, 0.0398], ["O", 0.2895, 0.503, 0.3609], ["O", 0.004, 0.1359, 0.4348], ["O", 0.5367, 0.4985, 0.5393], ["O", 0.4331, 0.0672, 0.7549], ["O", 0.3925, 0.7779, 0.8703], ["Hf", 0.1523, 0.3738, 0.7152], ["O", 0.5538, 0.8389, 0.3605], ["Hf", 0.4483, 0.4014, 0.6672], ["Hf", 0.1959, 0.8357, 0.2756], ["O", 0.0495, 0.5366, 0.0222], ["Hf", 0.9299, 0.6217, 0.3384], ["O", 0.4223, 0.2912, 0.5045], ["Hf", 0.7177, 0.1462, 0.354], ["O", 0.8653, 0.4903, 0.8267], ["O", 0.8813, 0.3406, 0.0682], ["O", 0.083, 0.9719, 0.3055], ["Ti", 0.933, 0.0922, 0.7466], ["O", 0.7931, 0.9887, 0.3983], ["O", 0.1431, 0.3159, 0.5266], ["Ti", 0.0809, 0.153, 0.2821], ["O", 0.4551, 0.9082, 0.1507], ["O", 0.0012, 0.9045, 0.0326], ["O", 0.4411, 0.9407, 0.5602], ["O", 0.6958, 0.3289, 0.3026], ["O", 0.9431, 0.1303, 0.9154], ["O", 0.6297, 0.8142, 0.0009], ["O", 0.128, 0.3394, 0.8927], ["Hf", 0.6572, 0.4749, 0.4006], ["O", 0.9997, 0.2214, 0.6804], ["O", 0.177, 0.6887, 0.6618], ["Hf", 0.0521, 0.8354, 0.7025], ["O", 0.2789, 0.0919, 0.5671], ["O", 0.518, 0.4986, 0.2867], ["O", 0.2165, 0.8553, 0.1007], ["Ti", 0.8298, 0.1811, 0.0294], ["O", 0.3243, 0.967, 0.3537], ["O", 0.7157, 0.2239, 0.932], ["Ti", 0.8855, 0.5462, 0.6807], ["O", 0.5539, 0.2504, 0.6947]]}, "run_times": ["r²SCAN and HSE06 on the channel's crystal in our DFT code (8 atoms): 26 s on 16 vCPUs (Intel Xeon).", "melt, quench and vibrations of the glass with PET-MAD, 6 runs (105 atoms): 1,919 to 3,175 s each on 4 vCPUs (AMD EPYC).", "r²SCAN relaxation of the glass in our DFT code, 6 runs (105 atoms): 136 to 359 s each on 16 vCPUs (AMD EPYC).", "levels of the glass in our DFT code, once with HSE06 and twice with dielectric-dependent PBE0, 6 runs (105 atoms): 445 to 846 s each on 16 vCPUs (AMD EPYC, Intel Xeon).", "melt and quench of the insulator on the channel with PET-MAD, 10 runs (215 atoms): 458 to 1,498 s each on 16 vCPUs (AMD EPYC, Intel Xeon).", "r²SCAN relaxation of the stack in our DFT code, 10 runs (215 atoms): 150 to 654 s each on 16 vCPUs (AMD EPYC, Intel Xeon)."]}